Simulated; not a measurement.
{"formula": "RbCuCl4", "space_group": "P2_1/c", "property": "band gap", "method": {"name": "HSE06, without phonons or spin–orbit coupling, but for the values that name the coupling", "program": "dft", "known_error": "In our one test on a compound with trivalent Cu, Ag or Au, the mixed-valent AgO, HSE06's gap was a few tenths of an eV narrower than the measured one, though it often overstates other metals' gaps between d levels."}, "notes": ["If this gap lies between the filled and the empty d levels of Cu, HSE06 may overstate it, since in pyrite it sets such levels over 1 eV farther apart than GW does (Zhang and Jiang, 2021, Front. Chem. 9, 747972).", "Coordinates of k are in the reciprocal axes of the conventional cell."], "structure": {"cell": {"a": 6.847, "b": 5.776, "c": 9.39, "beta": 120.58}, "sites": [["Rb", "2a", 0, 0, 0], ["Cu", "2d", 0.5, 0, 0.5], ["Cl", "4e", 0.1372, 0.0131, 0.3916], ["Cl", "4e", 0.4592, 0.7171, 0.334]], "relaxed_in": "r²SCAN+rVV10", "starting_structure": "a calculated one from the Alexandria database"}, "values": {"band_gap_eV": 1.9, "gap_type": "indirect", "valence_top_at": "zone-boundary point k = (0.5, 0, 0)", "conduction_bottom_at": "Γ", "least_direct_gap_eV": 1.97, "least_direct_gap_at": "zone-boundary point k = (0.5, 0, 0)", "band_gap_with_spin_orbit_eV": 1.9}, "ground_state": {"method": "r²SCAN+rVV10", "program": "dft", "energy_above_hull_meV_per_atom": 35, "band_gap_eV": 0.95, "magnetic_order": "none"}, "notes_on_the_results": {"notes": ["Spin–orbit coupling doesn't change the gap in r²SCAN on this structure, and so is taken not to change HSE06's.", "In hindsight, the test on AgO probably shows no error of HSE06's."]}, "run_times": {"this_property": ["HSE06 single point with band energies (12 atoms, 48 k-points, bands at 5 k-points): 45 s on 16 vCPUs (Intel Xeon).", "r²SCAN single point, 2 runs (12 atoms): 8 s (36 k-points) and 16 s (120 k-points) on 4 vCPUs.", "r²SCAN single point with band energies (12 atoms, 72 k-points, bands at 133 k-points): 12 s on 16 vCPUs (Intel Xeon).", "r²SCAN single point with band energies (12 atoms, 72 k-points, bands at 10 k-points): 20 s on 4 vCPUs (Intel Xeon).", "r²SCAN+SOC single point with band energies (12 atoms, 48 k-points, with a search for the band edges over many further k-points): 8 s on 16 vCPUs (AMD EPYC).", "Together these used 20 vCPU-minutes.", "Of these, the runs added for a study of the band edges with spin–orbit coupling (methods run: r²SCAN, r²SCAN+SOC) used 8.3 vCPU-minutes.", "A calculation may also rest on runs that weren't added for it."]}}